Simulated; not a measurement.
{"formula": "TaNbO5", "space_group": "Cc", "property": "orbital make-up of the electronic states", "method": {"name": "r²SCAN, with Löwdin's projections of the states", "program": "our DFT code", "known_error": "In our tests on 61 crystals, our DFT code and VASP agreed within 0.05 eV on a centre and 1 point on a share nine times in ten, but another choice of orbitals often changes a share by 10 to 60% of itself, and typically moves a centre by 0.1 eV, or by 0.3 for an early metal's d and 0.7 for a metal's p."}, "notes": ["Our DFT code projects the states on free atoms' orbitals, made orthogonal by Löwdin's method, and our own script averages over energy, so counts and shares are approximate.", "A shell's centre is the mean energy of the middle 80% of its filled states, over all its element's atoms, and its marks are the means around their 10% and 90% points. Its count includes its share of the bonds, so a formally empty shell has one too.", "What a shell has below the lowest energy that is counted, as in the 2s bands of N, O and F, is left out, so its count can be short.", "Energies are from the valence-band top, and states are counted down to −12 eV. A shell may have gaps between its marks, so its centre is a mean and needn't be a level. Weight in a distant band can pull a mark far out, and the centre too.", "The shares of the highest filled and the lowest empty state are means over any states that are degenerate with them. Those within 0.3 eV can differ, since a flatter band nearby can outweigh that state.", "The rest of the states lies in shells that aren't named, such as most elements' outer s, or in no orbital, as between the atoms. Most metals' empty p shells aren't projected on, so their neighbours' counts and shares take in part of that weight.", "These states are calculated without spin–orbit coupling, which would split Ta 5d.", "The remaining notes are on the crystal's structure and ground state.", "Another structure of this formula, one from our own calculations in space group P-1, lies 47 meV per atom below the crystal.", "In a wide-gap oxide of Ti, V, Nb, Ta, Mo or W, the gap in r²SCAN is typically 0 to 15% below the measured edge of absorption, by our tests."], "structure": {"cell": {"a": 8.301, "b": 6.425, "c": 7.726, "beta": 117.77}, "sites": [["Ta", "4a", 0, 0.0145, 0], ["Nb", "4a", 0.0032, 0.4426, 0.3179], ["O", "4a", 0.0026, 0.0965, 0.2367], ["O", "4a", 0.0305, 0.2961, 0.9322], ["O", "4a", 0.2405, 0.4505, 0.3386], ["O", "4a", 0.2679, 0.0347, 0.6163], ["O", "4a", 0.4852, 0.2049, 0.0181]], "relaxed_in": "r²SCAN", "starting_structure": "a calculated one from the Alexandria database"}, "values": {"filled_shells": {"Ta 5d": {"electrons_per_atom": 2.3, "centre_eV": -3.83, "lower_mark_eV": -5.2, "upper_mark_eV": -1.9}, "Nb 4d": {"electrons_per_atom": 2.5, "centre_eV": -3.71, "lower_mark_eV": -5.1, "upper_mark_eV": -1.8}, "O 2p": {"electrons_per_atom": 4.8, "centre_eV": -2.45, "lower_mark_eV": -4.8, "upper_mark_eV": -0.6}}, "shares_within_0.3_eV_of_the_valence_band_top_percent": {"O 2p": 97, "Nb 4d": 1, "the rest": 1}, "shares_within_0.3_eV_of_the_conduction_band_bottom_percent": {"Nb 4d": 49, "Ta 5d": 38, "O 2p": 10, "the rest": 3}, "shares_of_the_highest_filled_state_percent": {"O 2p": 98, "Nb 4d": 1, "Ta 5d": 1, "the rest": 1}, "shares_of_the_lowest_empty_state_percent": {"Nb 4d": 51, "Ta 5d": 45, "O 2p": 3, "the rest": 1}}, "ground_state": {"method": "r²SCAN", "program": "our DFT code", "energy_above_hull_meV_per_atom": 50, "magnetic_order": "none"}, "run_times": {"this_property": ["Our DFT code, r²SCAN single point with density of states (14 atoms, 6×6×6 k-mesh, 12×12×12 k-mesh for the density of states): 2.2 min on 16 vCPUs (Intel Xeon)."]}}